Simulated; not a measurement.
{"material": "amorphous SiO₂/largely crystalline HfO₂ with an oxide layer of Pr", "family": "dipole layers between amorphous silica and largely crystalline hafnia", "design": {"dopant": "Pr", "codopant": null, "share": 50}, "added_cations_1e14_per_cm2": {"Pr": 7.26}, "method": "Learned potentials made this structure. NEP89 quenched the two films, and PET-MAD relaxed them, and then, with every mass set to 25 u, melted the middle of the stack at 5000 K, held it at 3200 K for 4.5 ps, cooled it to 1400 K in 9 ps and then to 100 K, and relaxed it. r²SCAN in our DFT code at 500 eV (PAW, Γ point, dipole correction) then relaxed it for up to 12 steps, towards 0.12 eV/Å. Atoms tagged 0 stayed where the potentials put them, and those tagged 2 moved as one body. The undoped stacks' and crystalline oxides' values were calculated beforehand in our DFT code, with the same PAW files. A threshold shift is the vacuum step of a blank, which is the same stack with a layer of HfO₂, less this stack's. The learned potential is poor for open 4f shells, so it melted La in place of Pr, and only the DFT relaxation tells the two apart. There Pr is trivalent, with its 4f electrons held in the core, so their levels are left out of the gap.", "check_against_measurements": "This method missed its check: for six elements, differences between mean shifts were 0.32 V off, where 0.25 was allowed and predicting no change gives 0.44. That supports a large change's direction, and not its size. The other quantities are unchecked. No measured shift was compared for Pr.", "limits": "There is no silicon channel, gate metal or fixed charge, and the layer was put at the interface by hand. The potentials have no explicit long-range electrostatics. PET-MAD's energies favour large dipoles more than r²SCAN's do, so it probably exaggerates differences between layers. The slab's free faces can set its gap. The melt's height is fixed by an assumed volume for each oxide, which the added thickness mostly repeats.", "note": "This is one small glass. Its step scatters from glass to glass by 0.6 to 1.2 V, depending on the layer, so only the mean of many is a prediction. A state's shares are as our DFT code divides it among the atoms, and another division would give other shares.", "caution": "Some of these results are doubtful; see the notes after them.", "zero_of_the_shifts": "The blank only adds HfO₂ to HfO₂, which should shift nothing, yet its vacuum step lies 0.26 ± 0.05 V from that of the stack with no layer, for an unknown cause. So the zero of these shifts is unsure by about that much, and those from the blank were mostly more negative than the measured ones.", "threshold_shift_of_all_cells_V": {"mean": -0.682, "standard_error": 0.071, "cells": 128, "mean_from_the_stack_with_no_layer": -0.417}, "r2SCAN": {"vacuum_step_hafnia_less_silica_eV": -0.834, "slab_gap_eV": 3.64, "highest_filled_state_shares": {"O": 0.95, "Si": 0.0, "Hf": 0.05, "Pr": 0.01}, "lowest_empty_state_shares": {"O": 0.4, "Si": 0.0, "Hf": 0.6, "Pr": 0.0}, "threshold_shift_V": -0.841, "largest_force_left_eV_per_angstrom": 0.307, "dopants": {"Pr": {"effective_coordination_number": 5.05, "oxygen_bond_angstrom": 2.398, "share_of_its_oxygens_on_Si": 0.46, "share_of_its_oxygens_on_Hf": 0.57}}, "Si_O_Si_bridges": 41, "oxygens_on_one_Si": 14, "O_O_bonds": 0}, "structure_from_the_learned_potentials": {"cell_angstrom": [10.5, 10.5, 30.0], "elements": "O O O Si O O O Si Si Si O O O O Si O O O O O O O O O O Si Si O O O Si Si O Si O O Si O O O Si Si Si O Si O O Si O O O O O O O O Si O Si O O Si Si O Si O Si Si O Si O O O Hf O O Hf O O Hf O O O Hf O O Hf Hf Hf O O Hf Hf O O O Hf Hf O O O O O O O Hf O Hf Hf Hf O O O O O O O Hf O O Hf O O Hf O Hf O O O Hf Hf O Hf O O O O O O O O Hf Hf O Pr Pr Pr Pr O Pr O O O O O O O O Pr Pr O Pr O O", "tags": "10011101101011011000001010011010111000100000101001110010001011000011011122122111111212222111221121222212211112121222111122112111111121211222212111111111111111111111", "positions_angstrom": [[8.74, 1.671, 15.594], [8.244, 7.063, 5.331], [1.873, 1.411, 7.15], [2.368, 4.584, 10.843], [3.103, 1.389, 16.258], [9.228, 4.214, 13.945], [1.326, 9.439, 7.42], [8.497, 5.505, 13.369], [10.386, 2.961, 9.717], [7.905, 9.722, 8.627], [6.895, 10.151, 9.823], [9.821, 8.393, 6.609], [9.438, 6.849, 13.314], [1.873, 0.516, 11.578], [4.308, 3.884, 6.54], [2.373, 6.129, 10.276], [5.96, 2.389, 10.044], [9.495, 9.501, 8.956], [7.973, 9.884, 5.416], [5.726, 4.216, 5.816], [7.394, 2.097, 5.684], [3.8, 10.243, 7.645], [1.959, 2.699, 12.692], [7.485, 3.846, 7.733], [8.158, 5.173, 11.806], [7.238, 3.66, 6.12], [0.405, 1.994, 6.9], [1.346, 3.664, 9.987], [7.165, 5.93, 14.18], [1.698, 5.361, 7.886], [7.162, 6.224, 11.062], [2.68, 9.256, 8.267], [3.85, 3.941, 10.7], [3.135, 10.108, 11.187], [10.243, 2.079, 11.099], [7.784, 0.582, 7.746], [1.443, 4.853, 6.356], [3.001, 4.612, 5.845], [6.68, 0.708, 12.151], [8.394, 4.509, 5.341], [8.338, 4.94, 8.591], [3.43, 1.327, 7.54], [1.965, 6.646, 8.826], [0.536, 7.417, 8.882], [8.773, 8.275, 12.695], [4.382, 4.26, 8.143], [9.316, 4.157, 9.613], [0.031, 8.687, 8.012], [7.431, 8.528, 7.588], [2.488, 9.454, 9.844], [7.394, 5.936, 9.473], [4.545, 0.284, 10.857], [0.649, 3.451, 6.263], [0.347, 5.81, 5.552], [10.031, 8.913, 11.971], [4.195, 2.248, 6.452], [9.213, 5.822, 5.868], [9.158, 5.789, 7.494], [6.069, 0.819, 10.678], [9.852, 1.128, 6.02], [5.67, 5.922, 11.592], [2.206, 4.004, 13.63], [8.248, 0.815, 6.192], [3.086, 7.684, 8.207], [8.273, 8.459, 6.173], [10.147, 2.132, 8.295], [4.217, 7.062, 15.784], [4.616, 3.196, 9.461], [3.798, 1.894, 9.012], [0.88, 1.569, 12.239], [2.997, 6.059, 16.193], [8.0, 9.123, 13.833], [9.194, 1.021, 22.393], [5.27, 9.857, 23.094], [7.158, 5.079, 18.965], [3.996, 2.715, 24.291], [5.469, 6.178, 22.781], [3.822, 9.794, 19.969], [9.499, 7.918, 22.007], [3.366, 4.424, 20.125], [8.782, 2.116, 19.819], [9.715, 7.738, 19.029], [1.641, 6.449, 20.863], [2.889, 7.74, 24.038], [6.777, 9.414, 21.194], [1.102, 4.391, 22.598], [5.363, 2.645, 22.751], [7.823, 0.978, 23.929], [0.432, 6.387, 22.581], [0.297, 6.04, 17.095], [4.333, 6.461, 20.152], [8.034, 8.048, 20.313], [2.649, 4.394, 23.9], [3.45, 9.695, 24.486], [8.933, 3.696, 22.16], [7.166, 6.81, 21.718], [0.031, 2.589, 22.858], [2.945, 8.022, 20.367], [6.069, 8.126, 23.583], [6.918, 5.965, 24.278], [3.856, 4.298, 22.255], [6.384, 4.363, 22.374], [9.196, 9.897, 20.348], [8.783, 9.499, 23.891], [1.195, 8.335, 23.128], [0.266, 5.911, 19.232], [3.619, 2.456, 20.146], [5.474, 5.081, 13.418], [8.131, 3.98, 20.28], [8.044, 7.599, 23.452], [4.632, 7.011, 14.218], [9.192, 2.648, 24.411], [6.753, 7.886, 18.831], [1.518, 2.724, 24.463], [1.62, 6.149, 24.342], [1.173, 0.732, 22.923], [1.922, 7.908, 18.625], [0.263, 9.496, 18.896], [1.971, 5.087, 12.369], [4.397, 4.52, 18.442], [10.281, 9.828, 22.33], [3.923, 7.768, 22.38], [6.486, 2.629, 20.65], [2.551, 0.863, 20.568], [6.207, 0.035, 24.669], [5.689, 6.218, 18.56], [6.604, 0.417, 18.464], [0.413, 9.21, 16.826], [5.878, 10.104, 15.6], [1.503, 7.527, 16.467], [0.115, 2.269, 18.958], [1.713, 4.347, 19.08], [7.956, 4.291, 23.776], [1.31, 9.494, 20.786], [6.486, 0.916, 22.364], [9.561, 5.663, 20.774], [6.395, 3.418, 13.444], [6.717, 2.73, 24.259], [9.348, 6.024, 23.788], [3.873, 0.918, 22.415], [4.074, 6.006, 24.3], [7.299, 0.786, 20.293], [2.749, 1.114, 24.062], [0.702, 2.748, 17.05], [1.374, 7.673, 12.47], [7.949, 10.284, 16.598], [0.848, 0.797, 15.798], [5.669, 9.193, 13.546], [9.796, 0.603, 18.031], [4.373, 10.411, 17.43], [7.582, 7.731, 11.608], [3.384, 9.028, 12.342], [3.526, 8.487, 16.253], [9.645, 4.143, 18.728], [1.292, 7.862, 14.576], [5.504, 6.65, 16.647], [0.874, 2.124, 20.86], [0.065, 1.1, 13.515], [9.642, 4.198, 16.226], [8.19, 2.05, 13.358], [1.272, 4.05, 14.906], [2.902, 3.718, 16.758], [1.719, 0.701, 18.751], [3.732, 4.188, 14.116]]}, "structure_after_r2SCAN": {"cell_angstrom": [10.5, 10.5, 30.0], "elements": "O O O Si O O O Si Si Si O O O O Si O O O O O O O O O O Si Si O O O Si Si O Si O O Si O O O Si Si Si O Si O O Si O O O O O O O O Si O Si O O Si Si O Si O Si Si O Si O O O Hf O O Hf O O Hf O O O Hf O O Hf Hf Hf O O Hf Hf O O O Hf Hf O O O O O O O Hf O Hf Hf Hf O O O O O O O Hf O O Hf O O Hf O Hf O O O Hf Hf O Hf O O O O O O O O Hf Hf O Pr Pr Pr Pr O Pr O O O O O O O O Pr Pr O Pr O O", "tags": "10011101101011011000001010011010111000100000101001110010001011000011011122122111111212222111221121222212211112121222111122112111111121211222212111111111111111111111", "positions_angstrom": [[8.47, 1.519, 15.472], [8.244, 7.063, 5.331], [1.873, 1.411, 7.15], [2.363, 4.573, 10.845], [3.126, 0.86, 16.216], [9.143, 4.12, 13.898], [1.326, 9.439, 7.42], [8.516, 5.48, 13.384], [10.392, 2.928, 9.723], [7.905, 9.722, 8.627], [6.859, 10.124, 9.795], [9.821, 8.393, 6.609], [9.553, 6.761, 13.441], [1.953, 0.223, 11.892], [4.308, 3.884, 6.54], [2.356, 6.122, 10.287], [5.963, 2.374, 10.048], [9.495, 9.501, 8.956], [7.973, 9.884, 5.416], [5.726, 4.216, 5.816], [7.394, 2.097, 5.684], [3.8, 10.243, 7.645], [1.999, 2.635, 12.394], [7.485, 3.846, 7.733], [8.272, 5.218, 11.79], [7.238, 3.66, 6.12], [0.405, 1.994, 6.9], [1.318, 3.696, 9.978], [7.138, 6.006, 14.075], [1.698, 5.361, 7.886], [7.251, 6.25, 11.081], [2.68, 9.256, 8.267], [3.864, 3.966, 10.686], [3.204, 9.996, 11.191], [10.324, 1.909, 11.031], [7.784, 0.582, 7.746], [1.443, 4.853, 6.356], [3.001, 4.612, 5.845], [6.689, 0.608, 12.13], [8.394, 4.509, 5.341], [8.338, 4.94, 8.591], [3.43, 1.327, 7.54], [1.965, 6.646, 8.826], [0.536, 7.417, 8.882], [8.997, 8.197, 12.742], [4.382, 4.26, 8.143], [9.286, 4.101, 9.617], [0.031, 8.687, 8.012], [7.431, 8.528, 7.588], [2.459, 9.539, 9.824], [7.43, 5.958, 9.483], [4.509, 0.335, 10.842], [0.649, 3.451, 6.263], [0.347, 5.81, 5.552], [10.311, 8.724, 12.034], [4.195, 2.248, 6.452], [9.213, 5.822, 5.868], [9.158, 5.789, 7.494], [6.052, 0.788, 10.68], [9.852, 1.128, 6.02], [5.756, 5.994, 11.641], [2.25, 3.79, 13.522], [8.248, 0.815, 6.192], [3.086, 7.684, 8.207], [8.273, 8.459, 6.173], [10.147, 2.132, 8.295], [4.013, 6.522, 15.68], [4.623, 3.189, 9.463], [3.798, 1.894, 9.012], [0.93, 1.413, 12.229], [2.613, 5.67, 15.752], [8.227, 9.102, 13.839], [8.9, 0.501, 22.223], [4.977, 9.338, 22.924], [6.911, 4.76, 18.965], [3.703, 2.196, 24.121], [5.176, 5.659, 22.611], [3.586, 9.246, 19.825], [9.183, 7.404, 21.818], [3.12, 3.87, 19.952], [8.643, 1.652, 19.693], [9.383, 7.22, 18.937], [1.361, 5.971, 20.707], [2.596, 7.221, 23.868], [6.5, 8.916, 21.006], [0.808, 3.872, 22.428], [5.07, 2.125, 22.581], [7.53, 0.459, 23.759], [0.139, 5.868, 22.411], [0.108, 5.652, 16.929], [4.037, 5.937, 19.921], [7.641, 7.524, 20.098], [2.356, 3.874, 23.731], [3.157, 9.176, 24.316], [8.634, 3.167, 22.001], [6.862, 6.298, 21.536], [-0.262, 2.07, 22.688], [2.704, 7.49, 20.23], [5.776, 7.607, 23.413], [6.625, 5.446, 24.108], [3.563, 3.779, 22.086], [6.091, 3.844, 22.204], [8.909, 9.405, 20.184], [8.49, 8.98, 23.722], [0.902, 7.816, 22.958], [0.011, 5.456, 19.066], [3.389, 1.911, 19.971], [5.481, 4.964, 13.399], [7.926, 3.492, 20.108], [7.751, 7.08, 23.283], [4.412, 6.846, 14.131], [8.899, 2.128, 24.241], [6.324, 7.44, 18.591], [1.225, 2.204, 24.293], [1.327, 5.63, 24.172], [0.88, 0.213, 22.753], [1.559, 7.413, 18.515], [-0.07, 9.022, 18.786], [2.035, 5.046, 12.41], [4.185, 3.96, 18.291], [9.988, 9.309, 22.16], [3.63, 7.249, 22.21], [6.303, 2.141, 20.448], [2.307, 0.312, 20.383], [5.914, -0.484, 24.499], [5.404, 5.692, 18.32], [6.572, -0.067, 18.305], [-0.078, 8.654, 16.734], [5.82, 9.485, 15.493], [1.34, 7.17, 16.492], [-0.037, 1.834, 18.79], [1.474, 3.859, 18.911], [7.662, 3.772, 23.606], [1.036, 8.994, 20.644], [6.194, 0.397, 22.194], [9.366, 5.083, 20.634], [6.492, 3.406, 13.292], [6.424, 2.211, 24.089], [9.055, 5.505, 23.619], [3.58, 0.399, 22.245], [3.781, 5.487, 24.13], [7.153, 0.318, 20.167], [2.456, 0.595, 23.892], [0.718, 2.212, 16.895], [1.677, 7.596, 12.745], [7.96, 9.981, 16.317], [0.971, 0.155, 15.731], [5.851, 8.7, 13.402], [9.624, 0.203, 17.868], [4.475, 9.835, 17.406], [7.74, 7.74, 11.661], [3.634, 8.787, 12.15], [3.601, 7.749, 16.696], [9.403, 3.678, 18.49], [1.585, 8.299, 14.798], [5.21, 5.608, 16.29], [0.67, 1.614, 20.691], [0.116, 1.081, 13.55], [9.677, 3.658, 16.064], [8.233, 1.904, 13.271], [1.256, 3.612, 14.735], [2.852, 3.188, 16.534], [1.489, 0.119, 18.575], [3.777, 3.879, 14.028]]}, "notes_on_the_results": {"known_limit": "Where our DFT code holds a lanthanide's 4f shell in the core, it uses pslibrary's PAW files with an added f projector. That projector was set by agreement with VASP, so a repeat in VASP isn't wholly independent. "}, "run_times": ["melt and quench of 2 cells with the learned potential PET-MAD, 64 runs (164 atoms): 1,977 to 4,476 s each on 4 vCPUs (AMD EPYC, Intel Xeon).", "r²SCAN relaxation in our DFT code, 128 runs (164 atoms): 141 to 1,120 s each on 16 vCPUs (AMD EPYC, Intel Xeon).", "HSE06 single point in our DFT code, 4 runs (164 atoms): 504 to 854 s each on 16 vCPUs (AMD EPYC, Intel Xeon)."]}